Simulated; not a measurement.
{"formula": "K2PtTeSe", "space_group": "Imm2", "property": "orbital make-up of the electronic states", "method": {"name": "r²SCAN+rVV10, with Löwdin's projections of the states", "program": "our DFT code", "known_error": "In our tests on 61 crystals, our DFT code and VASP agreed within 0.05 eV on a centre and 1 point on a share nine times in ten, but another choice of orbitals often changes a share by 10 to 60% of itself, and typically moves a centre by 0.1 eV, or by 0.3 for an early metal's d and 0.7 for a metal's p."}, "notes": ["Our DFT code projects the states on free atoms' orbitals, made orthogonal by Löwdin's method, and our own script averages over energy, so counts and shares are approximate.", "A shell's centre is the mean energy of the middle 80% of its filled states, over all its element's atoms, and its marks are the means around their 10% and 90% points. Its count includes its share of the bonds, so a formally empty shell has one too.", "Energies are from the valence-band top, and states are counted down to −12 eV, or −17 for K 3p, Te 5s, Te 5p and Se 4p. A shell may have gaps between its marks, so its centre is a mean and needn't be a level. Weight in a distant band can pull a mark far out, and the centre too.", "The shares of the highest filled and the lowest empty state are means over any states that are degenerate with them. Those within 0.3 eV can differ, since a flatter band nearby can outweigh that state.", "The rest of the states lies in shells that aren't named, such as most elements' outer s, or in no orbital, as between the atoms. Most metals' empty p shells aren't projected on, so their neighbours' counts and shares take in part of that weight.", "These states are calculated without spin–orbit coupling, which would split Pt 5d, Se 4p and Te 5p.", "The remaining notes are on the crystal's structure and ground state.", "Without spin–orbit coupling, a narrow gap in r²SCAN+rVV10 of a compound of Sb, Te, Hg or Tl can be too wide as well as too narrow."], "values": {"filled_shells": {"K 3p": {"electrons_per_atom": 6.0, "centre_eV": -14.18, "lower_mark_eV": -14.3, "upper_mark_eV": -14.1}, "Pt 5d": {"electrons_per_atom": 9.0, "centre_eV": -2.47, "lower_mark_eV": -4.5, "upper_mark_eV": -0.7}, "Te 5s": {"electrons_per_atom": 1.8, "centre_eV": -10.99, "lower_mark_eV": -11.4, "upper_mark_eV": -8.4}, "Te 5p": {"electrons_per_atom": 4.7, "centre_eV": -2.4, "lower_mark_eV": -4.8, "upper_mark_eV": -0.5}, "Se 4p": {"electrons_per_atom": 4.8, "centre_eV": -2.47, "lower_mark_eV": -4.8, "upper_mark_eV": -0.5}}, "shares_within_0.3_eV_of_the_valence_band_top_percent": {"Pt 5d": 40, "Te 5p": 28, "Se 4p": 26, "the rest": 5}, "shares_within_0.3_eV_of_the_conduction_band_bottom_percent": {"Pt 5d": 34, "Te 5p": 23, "Se 4p": 19, "Te 5s": 4, "the rest": 19}, "shares_of_the_highest_filled_state_percent": {"Pt 5d": 40, "Se 4p": 31, "Te 5p": 27, "the rest": 2}, "shares_of_the_lowest_empty_state_percent": {"Pt 5d": 36, "Te 5p": 21, "Se 4p": 18, "Te 5s": 5, "the rest": 21}}, "structure": {"cell": {"a": 3.855, "b": 9.932, "c": 7.599}, "sites": [["K", "4d", 0, 0.2007, 0], ["Pt", "2a", 0, 0, 0.4747], ["Te", "2b", 0, 0.5, 0.2081], ["Se", "2b", 0, 0.5, 0.7613]], "relaxed_in": "r²SCAN+rVV10", "starting_structure": "a calculated one from the Open Quantum Materials Database"}, "ground_state": {"method": "r²SCAN+rVV10", "program": "our DFT code", "energy_above_hull_meV_per_atom": 17, "magnetic_order": "none"}, "notes_on_the_results": {"notes": ["The highest energy at which K 3p holds most of the states is −14.03 eV, and the next band begins 0.85 eV above that."]}, "run_times": {"this_property": ["Our DFT code, r²SCAN+rVV10 single point with density of states (5 atoms, 7×7×7 k-mesh, 16×16×16 k-mesh for the density of states): 67 s on 16 vCPUs (Intel Xeon)."]}}